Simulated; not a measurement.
{"series": "Hf0.5Zr0.5O2 with n Y on cation sites and n Ta on cation sites, in a cell of 32 formula units, stress-free", "what_changes": "the number n", "about": "These values are gathered from the members' own records, and the series may have further members that aren't given here. A pair of members is compared in the methods that have both. The methods disagree on it if two put it in opposite orders, each by more than any stated margin, and it's otherwise too close to tell if one is within that margin. Signs are counted likewise. A percentage is null where the mean size is within the margin. Agreement between methods doesn't show that they're right.", "quantities": [{"quantity": "the monoclinic (P2₁/c) phase's energy over the polar phase's, in meV per formula unit", "methods_and_checks": ["DFT, from structures that the learned potential PET-MAD proposed. Each semilocal functional has its own relaxations, and any other method is a single point on those of r²SCAN+rVV10. The nearest checks against measurements follow, for r²SCAN+rVV10. The tetragonal phase's energy over the monoclinic's at 0 K, against the heats of that change in hot HfO2 and ZrO2: 28% too high on 2 values (mark 30%); the change is 98% off. This missed our marks. Whether the dopants with which one lab found a high remanent polarisation (Y, La, Sr, Ba, Nd, Sm and Er) favour polar over monoclinic HfO2, at 6.25%, more than those with a low one (Al, Ga, In, Mg, Co and Ni): 42 of 42 pairs go the right way. This met our marks. The order within either group wasn't tested. Which way HfO2's phases move with more Y, Sr, Ba, Mg or Ce, against experiment: 5 of 6 go the right way. This met our marks. The wrong one is Mg's."], "members": [{"member": "n = 0 (Hf16Zr16O64)", "r²SCAN+rVV10": -38.9, "r²SCAN": -55.7, "PBEsol": -56.4, "LDA": -44.2, "HSE06": -65.6}, {"member": "n = 1 (Hf15Zr15YTaO64)", "r²SCAN+rVV10": -35.7, "r²SCAN": -52.1, "PBEsol": -53.2, "LDA": -41.2, "HSE06": -61.6}, {"member": "n = 2 (Hf14Zr14Y2Ta2O64)", "r²SCAN+rVV10": -32.4, "r²SCAN": -49.0, "PBEsol": -50.2, "LDA": -37.9, "HSE06": -59.0}, {"member": "n = 4 (Hf12Zr12Y4Ta4O64)", "r²SCAN+rVV10": -21.9, "r²SCAN": -37.5, "PBEsol": -40.2, "LDA": -28.2, "HSE06": -46.7}], "agreement": {"margin": 2.0, "all methods": {"on_each_member's_sign": {"agree": 4, "disagree": 0}, "on_each_pair's_order": {"agree": 6, "disagree": 0}}, "r²SCAN against r²SCAN+rVV10": {"on_each_member's_sign": {"agree": 4, "disagree": 0}, "on_each_pair's_order": {"agree": 6, "disagree": 0}, "mean_difference": -16.4, "mean_absolute_difference_as_percent_of_the_mean_size": 50.7, "mean_absolute_difference_in_changes_between_members_as_percent_of_their_mean_size": 7.0}, "PBEsol against r²SCAN+rVV10": {"on_each_member's_sign": {"agree": 4, "disagree": 0}, "on_each_pair's_order": {"agree": 6, "disagree": 0}, "mean_difference": -17.8, "mean_absolute_difference_as_percent_of_the_mean_size": 55.2, "mean_absolute_difference_in_changes_between_members_as_percent_of_their_mean_size": 5.0}, "LDA against r²SCAN+rVV10": {"on_each_member's_sign": {"agree": 4, "disagree": 0}, "on_each_pair's_order": {"agree": 6, "disagree": 0}, "mean_difference": -5.65, "mean_absolute_difference_as_percent_of_the_mean_size": 17.5, "mean_absolute_difference_in_changes_between_members_as_percent_of_their_mean_size": 5.5}, "HSE06 against r²SCAN+rVV10": {"on_each_member's_sign": {"agree": 4, "disagree": 0}, "on_each_pair's_order": {"agree": 6, "disagree": 0}, "mean_difference": -26.0, "mean_absolute_difference_as_percent_of_the_mean_size": 80.7, "mean_absolute_difference_in_changes_between_members_as_percent_of_their_mean_size": 11.8}}}, {"quantity": "the tetragonal (P4₂/nmc) phase's energy over the polar phase's, in meV per formula unit", "methods_and_checks": ["DFT, from structures that the learned potential PET-MAD proposed. Each semilocal functional has its own relaxations, and any other method is a single point on those of r²SCAN+rVV10. The nearest checks against measurements follow, for r²SCAN+rVV10. The tetragonal phase's energy over the monoclinic's at 0 K, against the heats of that change in hot HfO2 and ZrO2: 28% too high on 2 values (mark 30%); the change is 98% off. This missed our marks. Whether the dopants with which one lab found a high remanent polarisation (Y, La, Sr, Ba, Nd, Sm and Er) favour polar over monoclinic HfO2, at 6.25%, more than those with a low one (Al, Ga, In, Mg, Co and Ni): 42 of 42 pairs go the right way. This met our marks. The order within either group wasn't tested. Which way HfO2's phases move with more Y, Sr, Ba, Mg or Ce, against experiment: 5 of 6 go the right way. This met our marks. The wrong one is Mg's."], "members": [{"member": "n = 0 (Hf16Zr16O64)", "r²SCAN+rVV10": 53.9, "r²SCAN": 56.4, "PBEsol": 50.5, "LDA": 39.2, "HSE06": 54.2}, {"member": "n = 1 (Hf15Zr15YTaO64)", "r²SCAN+rVV10": 48.4, "r²SCAN": 50.4, "PBEsol": 45.8, "LDA": 34.9, "HSE06": 49.1}, {"member": "n = 2 (Hf14Zr14Y2Ta2O64)", "r²SCAN+rVV10": 37.5, "r²SCAN": 38.6, "PBEsol": 36.3, "LDA": 25.1, "HSE06": 38.1}, {"member": "n = 4 (Hf12Zr12Y4Ta4O64)", "r²SCAN+rVV10": 3.6, "r²SCAN": 4.6, "PBEsol": 5.5, "LDA": -2.1, "HSE06": 4.0}], "agreement": {"margin": 2.0, "all methods": {"on_each_member's_sign": {"agree": 3, "disagree": 1}, "on_each_pair's_order": {"agree": 6, "disagree": 0}}, "r²SCAN against r²SCAN+rVV10": {"on_each_member's_sign": {"agree": 4, "disagree": 0}, "on_each_pair's_order": {"agree": 6, "disagree": 0}, "mean_difference": 1.65, "mean_absolute_difference_as_percent_of_the_mean_size": 4.6, "mean_absolute_difference_in_changes_between_members_as_percent_of_their_mean_size": 3.3}, "PBEsol against r²SCAN+rVV10": {"on_each_member's_sign": {"agree": 4, "disagree": 0}, "on_each_pair's_order": {"agree": 6, "disagree": 0}, "mean_difference": -1.33, "mean_absolute_difference_as_percent_of_the_mean_size": 6.3, "mean_absolute_difference_in_changes_between_members_as_percent_of_their_mean_size": 10.7}, "LDA against r²SCAN+rVV10": {"on_each_member's_sign": {"agree": 3, "disagree": 1}, "on_each_pair's_order": {"agree": 6, "disagree": 0}, "mean_difference": -11.6, "mean_absolute_difference_as_percent_of_the_mean_size": 32.3, "mean_absolute_difference_in_changes_between_members_as_percent_of_their_mean_size": 17.4}, "HSE06 against r²SCAN+rVV10": {"on_each_member's_sign": {"agree": 4, "disagree": 0}, "on_each_pair's_order": {"agree": 6, "disagree": 0}, "mean_difference": 0.5, "mean_absolute_difference_as_percent_of_the_mean_size": 1.4, "mean_absolute_difference_in_changes_between_members_as_percent_of_their_mean_size": 0.9}}}, {"quantity": "the polar phase's gap, in eV", "methods_and_checks": ["DFT, from structures that the learned potential PET-MAD proposed. Each semilocal functional has its own relaxations, and any other method is a single point on those of r²SCAN+rVV10. The gap counts a defect's level. The nearest checks against measurements follow. The HSE06 gap, against a film of Hf0.5Zr0.5O2: 6% too high on 1 value (mark 10%). This met our marks."], "members": [{"member": "n = 0 (Hf16Zr16O64)", "r²SCAN+rVV10": 4.58, "r²SCAN": 4.58, "PBEsol": 4.03, "LDA": 4.05, "HSE06": 5.72}, {"member": "n = 1 (Hf15Zr15YTaO64)", "r²SCAN+rVV10": 4.2, "r²SCAN": 4.22, "PBEsol": 3.7, "LDA": 3.7, "HSE06": 5.34}, {"member": "n = 2 (Hf14Zr14Y2Ta2O64)", "r²SCAN+rVV10": 4.19, "r²SCAN": 4.2, "PBEsol": 3.69, "LDA": 3.69, "HSE06": 5.33}, {"member": "n = 4 (Hf12Zr12Y4Ta4O64)", "r²SCAN+rVV10": 4.08, "r²SCAN": 4.09, "PBEsol": 3.58, "LDA": 3.57, "HSE06": 5.2}], "agreement": {"margin": 0.03, "all methods": {"on_each_member's_sign": {"agree": 4, "disagree": 0}, "on_each_pair's_order": {"agree": 5, "disagree": 0, "too_close_to_tell": 1}}, "r²SCAN against r²SCAN+rVV10": {"on_each_member's_sign": {"agree": 4, "disagree": 0}, "on_each_pair's_order": {"agree": 5, "disagree": 0, "too_close_to_tell": 1}, "mean_difference": 0.01, "mean_absolute_difference_as_percent_of_the_mean_size": 0.2, "mean_absolute_difference_in_changes_between_members_as_percent_of_their_mean_size": 4.0}, "PBEsol against r²SCAN+rVV10": {"on_each_member's_sign": {"agree": 4, "disagree": 0}, "on_each_pair's_order": {"agree": 5, "disagree": 0, "too_close_to_tell": 1}, "mean_difference": -0.513, "mean_absolute_difference_as_percent_of_the_mean_size": 12.0, "mean_absolute_difference_in_changes_between_members_as_percent_of_their_mean_size": 9.9}, "LDA against r²SCAN+rVV10": {"on_each_member's_sign": {"agree": 4, "disagree": 0}, "on_each_pair's_order": {"agree": 5, "disagree": 0, "too_close_to_tell": 1}, "mean_difference": -0.51, "mean_absolute_difference_as_percent_of_the_mean_size": 12.0, "mean_absolute_difference_in_changes_between_members_as_percent_of_their_mean_size": 6.6}, "HSE06 against r²SCAN+rVV10": {"on_each_member's_sign": {"agree": 4, "disagree": 0}, "on_each_pair's_order": {"agree": 5, "disagree": 0, "too_close_to_tell": 1}, "mean_difference": 1.13, "mean_absolute_difference_as_percent_of_the_mean_size": 26.6, "mean_absolute_difference_in_changes_between_members_as_percent_of_their_mean_size": 4.0}}}, {"quantity": "the barrier to uniform reversal by the tetragonal structure, in meV per formula unit", "methods_and_checks": ["DFT, from structures that the learned potential PET-MAD proposed. Each semilocal functional has its own relaxations, and any other method is a single point on those of r²SCAN+rVV10. A barrier is its top over the starting state, so it leaves out the larger climb from any lower structure on the way. Barriers have no measured values. The nearest checks against measurements follow, for r²SCAN+rVV10. The steepest slope of a uniform reversal's energy against its polarisation, on the route where it's least, against the coercive fields along c of (111) HfO2 films with Ce, Y or Zr: 7.7 times as large on 5 values (mark 50%). This missed our marks. Films switch by nuclei and moving walls."], "members": [{"member": "n = 0 (Hf16Zr16O64)", "r²SCAN+rVV10": 62.2, "r²SCAN": 61.1, "PBEsol": 59.2, "LDA": 56.9, "HSE06": 59.4}, {"member": "n = 1 (Hf15Zr15YTaO64)", "r²SCAN+rVV10": 57.1, "r²SCAN": 56.7, "PBEsol": 54.7, "LDA": 52.4, "HSE06": 54.6}, {"member": "n = 2 (Hf14Zr14Y2Ta2O64)", "r²SCAN+rVV10": 52.9, "r²SCAN": 51.5, "PBEsol": 50.7, "LDA": 45.7, "HSE06": 50.6}, {"member": "n = 4 (Hf12Zr12Y4Ta4O64)", "r²SCAN+rVV10": 41.9, "r²SCAN": 39.2, "PBEsol": 41.5, "LDA": 41.4, "HSE06": 38.4}], "agreement": {"margin": 2.0, "all methods": {"on_each_member's_sign": {"agree": 4, "disagree": 0}, "on_each_pair's_order": {"agree": 6, "disagree": 0}}, "r²SCAN against r²SCAN+rVV10": {"on_each_member's_sign": {"agree": 4, "disagree": 0}, "on_each_pair's_order": {"agree": 6, "disagree": 0}, "mean_difference": -1.4, "mean_absolute_difference_as_percent_of_the_mean_size": 2.6, "mean_absolute_difference_in_changes_between_members_as_percent_of_their_mean_size": 11.1}, "PBEsol against r²SCAN+rVV10": {"on_each_member's_sign": {"agree": 4, "disagree": 0}, "on_each_pair's_order": {"agree": 6, "disagree": 0}, "mean_difference": -2.0, "mean_absolute_difference_as_percent_of_the_mean_size": 3.7, "mean_absolute_difference_in_changes_between_members_as_percent_of_their_mean_size": 12.3}, "LDA against r²SCAN+rVV10": {"on_each_member's_sign": {"agree": 4, "disagree": 0}, "on_each_pair's_order": {"agree": 6, "disagree": 0}, "mean_difference": -4.43, "mean_absolute_difference_as_percent_of_the_mean_size": 8.3, "mean_absolute_difference_in_changes_between_members_as_percent_of_their_mean_size": 31.8}, "HSE06 against r²SCAN+rVV10": {"on_each_member's_sign": {"agree": 4, "disagree": 0}, "on_each_pair's_order": {"agree": 6, "disagree": 0}, "mean_difference": -2.78, "mean_absolute_difference_as_percent_of_the_mean_size": 5.2, "mean_absolute_difference_in_changes_between_members_as_percent_of_their_mean_size": 6.0}}}, {"quantity": "the barrier to uniform reversal across the cation planes, in meV per formula unit", "methods_and_checks": ["DFT, from structures that the learned potential PET-MAD proposed. Each semilocal functional has its own relaxations, and any other method is a single point on those of r²SCAN+rVV10. A barrier is its top over the starting state, so it leaves out the larger climb from any lower structure on the way. Barriers have no measured values. The nearest checks against measurements follow, for r²SCAN+rVV10. The steepest slope of a uniform reversal's energy against its polarisation, on the route where it's least, against the coercive fields along c of (111) HfO2 films with Ce, Y or Zr: 7.7 times as large on 5 values (mark 50%). This missed our marks. Films switch by nuclei and moving walls."], "members": [{"member": "n = 0 (Hf16Zr16O64)", "r²SCAN+rVV10": 148.2, "r²SCAN": 161.8, "PBEsol": 152.4, "LDA": 148.3, "HSE06": 181.5}, {"member": "n = 1 (Hf15Zr15YTaO64)", "r²SCAN+rVV10": 147.3, "r²SCAN": 160.6, "PBEsol": 150.2, "LDA": 145.4, "HSE06": 179.9}, {"member": "n = 2 (Hf14Zr14Y2Ta2O64)", "r²SCAN+rVV10": 143.8, "r²SCAN": 156.2, "PBEsol": 146.7, "LDA": 143.9, "HSE06": 175.3}, {"member": "n = 4 (Hf12Zr12Y4Ta4O64)", "r²SCAN+rVV10": 136.1, "r²SCAN": 147.3, "PBEsol": 138.5, "LDA": 136.8, "HSE06": 165.6}], "agreement": {"margin": 2.0, "all methods": {"on_each_member's_sign": {"agree": 4, "disagree": 0}, "on_each_pair's_order": {"agree": 4, "disagree": 0, "too_close_to_tell": 2}}, "r²SCAN against r²SCAN+rVV10": {"on_each_member's_sign": {"agree": 4, "disagree": 0}, "on_each_pair's_order": {"agree": 5, "disagree": 0, "too_close_to_tell": 1}, "mean_difference": 12.6, "mean_absolute_difference_as_percent_of_the_mean_size": 8.8, "mean_absolute_difference_in_changes_between_members_as_percent_of_their_mean_size": 20.4}, "PBEsol against r²SCAN+rVV10": {"on_each_member's_sign": {"agree": 4, "disagree": 0}, "on_each_pair's_order": {"agree": 5, "disagree": 0, "too_close_to_tell": 1}, "mean_difference": 3.1, "mean_absolute_difference_as_percent_of_the_mean_size": 2.2, "mean_absolute_difference_in_changes_between_members_as_percent_of_their_mean_size": 13.6}, "LDA against r²SCAN+rVV10": {"on_each_member's_sign": {"agree": 4, "disagree": 0}, "on_each_pair's_order": {"agree": 4, "disagree": 0, "too_close_to_tell": 2}, "mean_difference": -0.25, "mean_absolute_difference_as_percent_of_the_mean_size": 0.5, "mean_absolute_difference_in_changes_between_members_as_percent_of_their_mean_size": 19.6}, "HSE06 against r²SCAN+rVV10": {"on_each_member's_sign": {"agree": 4, "disagree": 0}, "on_each_pair's_order": {"agree": 5, "disagree": 0, "too_close_to_tell": 1}, "mean_difference": 31.7, "mean_absolute_difference_as_percent_of_the_mean_size": 22.1, "mean_absolute_difference_in_changes_between_members_as_percent_of_their_mean_size": 31.4}}}, {"quantity": "the barrier on the lowest free path found, in meV per formula unit", "methods_and_checks": ["DFT, from structures that the learned potential PET-MAD proposed. Each semilocal functional has its own relaxations, and any other method is a single point on those of r²SCAN+rVV10. A barrier is its top over the starting state, so it leaves out the larger climb from any lower structure on the way. On a free path the rows of atoms needn't reverse in step, so its barrier depends on the cell's size. The main method is r²SCAN+rVV10. The other methods have only the saddle that is highest in the main one. Barriers have no measured values. The nearest checks against measurements follow, for r²SCAN+rVV10. The steepest slope of a uniform reversal's energy against its polarisation, on the route where it's least, against the coercive fields along c of (111) HfO2 films with Ce, Y or Zr: 7.7 times as large on 5 values (mark 50%). This missed our marks. Films switch by nuclei and moving walls."], "members": [{"member": "n = 0 (Hf16Zr16O64)", "r²SCAN+rVV10": 56.8, "r²SCAN": 61.4, "PBEsol": 56.3, "LDA": 55.9}, {"member": "n = 1 (Hf15Zr15YTaO64)", "r²SCAN+rVV10": 51.8, "r²SCAN": 52.1, "PBEsol": 49.3, "LDA": 43.6, "HSE06": 50.7}, {"member": "n = 2 (Hf14Zr14Y2Ta2O64)", "r²SCAN+rVV10": 46.9, "r²SCAN": 45.6, "PBEsol": 45.2, "LDA": 42.6, "HSE06": 44.7}, {"member": "n = 4 (Hf12Zr12Y4Ta4O64)", "r²SCAN+rVV10": 29.6, "r²SCAN": 24.3, "PBEsol": 30.1, "LDA": 30.6, "HSE06": 23.0}]}, {"quantity": "the polarisation that reverses by the tetragonal structure, in μC/cm²", "methods_and_checks": ["DFT, from structures that the learned potential PET-MAD proposed. Each semilocal functional has its own relaxations, and any other method is a single point on those of r²SCAN+rVV10. The nearest checks against measurements follow, for r²SCAN+rVV10. The polarisation by the tetragonal route, against spontaneous ones inferred from Y-doped HfO2 films: 12% off on 3 values (mark 20%). This met our marks. That polarisation, against √3 times the remanent one of (111) HfO2 films with Ce, Y or Zr: 2.1 times as large on 5 values (mark 20%); the changes are 46% off; 2 of 2 go the right way. This missed our marks. A remanent value counts only the part of a film that is polar and switches."], "members": [{"member": "n = 0 (Hf16Zr16O64)", "r²SCAN+rVV10": 53.8, "r²SCAN": 52.0, "PBEsol": 54.5, "LDA": 56.7}, {"member": "n = 1 (Hf15Zr15YTaO64)", "r²SCAN+rVV10": 53.4, "r²SCAN": 51.4, "PBEsol": 54.1, "LDA": 56.3}, {"member": "n = 2 (Hf14Zr14Y2Ta2O64)", "r²SCAN+rVV10": 53.1, "r²SCAN": 51.0, "PBEsol": 53.7, "LDA": 56.0}, {"member": "n = 4 (Hf12Zr12Y4Ta4O64)", "r²SCAN+rVV10": 52.7, "r²SCAN": 50.2, "PBEsol": 53.2, "LDA": 55.6}], "agreement": {"margin": 0.3, "all methods": {"on_each_member's_sign": {"agree": 4, "disagree": 0}, "on_each_pair's_order": {"agree": 5, "disagree": 0, "too_close_to_tell": 1}}, "r²SCAN against r²SCAN+rVV10": {"on_each_member's_sign": {"agree": 4, "disagree": 0}, "on_each_pair's_order": {"agree": 5, "disagree": 0, "too_close_to_tell": 1}, "mean_difference": -2.1, "mean_absolute_difference_as_percent_of_the_mean_size": 3.9, "mean_absolute_difference_in_changes_between_members_as_percent_of_their_mean_size": 61.1}, "PBEsol against r²SCAN+rVV10": {"on_each_member's_sign": {"agree": 4, "disagree": 0}, "on_each_pair's_order": {"agree": 5, "disagree": 0, "too_close_to_tell": 1}, "mean_difference": 0.625, "mean_absolute_difference_as_percent_of_the_mean_size": 1.2, "mean_absolute_difference_in_changes_between_members_as_percent_of_their_mean_size": 19.4}, "LDA against r²SCAN+rVV10": {"on_each_member's_sign": {"agree": 4, "disagree": 0}, "on_each_pair's_order": {"agree": 5, "disagree": 0, "too_close_to_tell": 1}, "mean_difference": 2.9, "mean_absolute_difference_as_percent_of_the_mean_size": 5.4, "mean_absolute_difference_in_changes_between_members_as_percent_of_their_mean_size": 0.0}}}, {"quantity": "the polarisation that reverses across the cation planes, in μC/cm²", "methods_and_checks": ["DFT, from structures that the learned potential PET-MAD proposed. Each semilocal functional has its own relaxations, and any other method is a single point on those of r²SCAN+rVV10. The nearest checks against measurements follow, for r²SCAN+rVV10. The polarisation by the tetragonal route, against spontaneous ones inferred from Y-doped HfO2 films: 12% off on 3 values (mark 20%). This met our marks. That polarisation, against √3 times the remanent one of (111) HfO2 films with Ce, Y or Zr: 2.1 times as large on 5 values (mark 20%); the changes are 46% off; 2 of 2 go the right way. This missed our marks. A remanent value counts only the part of a film that is polar and switches."], "members": [{"member": "n = 0 (Hf16Zr16O64)", "r²SCAN+rVV10": 67.3, "r²SCAN": 68.5, "PBEsol": 67.0, "LDA": 66.7}, {"member": "n = 1 (Hf15Zr15YTaO64)", "r²SCAN+rVV10": 67.5, "r²SCAN": 68.8, "PBEsol": 67.1, "LDA": 66.8}, {"member": "n = 2 (Hf14Zr14Y2Ta2O64)", "r²SCAN+rVV10": 67.4, "r²SCAN": 68.8, "PBEsol": 67.1, "LDA": 66.9}, {"member": "n = 4 (Hf12Zr12Y4Ta4O64)", "r²SCAN+rVV10": 67.5, "r²SCAN": 69.2, "PBEsol": 67.3, "LDA": 66.8}], "agreement": {"margin": 0.3, "all methods": {"on_each_member's_sign": {"agree": 4, "disagree": 0}, "on_each_pair's_order": {"agree": 0, "disagree": 0, "too_close_to_tell": 6}}, "r²SCAN against r²SCAN+rVV10": {"on_each_member's_sign": {"agree": 4, "disagree": 0}, "on_each_pair's_order": {"agree": 0, "disagree": 0, "too_close_to_tell": 6}, "mean_difference": 1.4, "mean_absolute_difference_as_percent_of_the_mean_size": 2.1, "mean_absolute_difference_in_changes_between_members_as_percent_of_their_mean_size": null}, "PBEsol against r²SCAN+rVV10": {"on_each_member's_sign": {"agree": 4, "disagree": 0}, "on_each_pair's_order": {"agree": 0, "disagree": 0, "too_close_to_tell": 6}, "mean_difference": -0.3, "mean_absolute_difference_as_percent_of_the_mean_size": 0.4, "mean_absolute_difference_in_changes_between_members_as_percent_of_their_mean_size": null}, "LDA against r²SCAN+rVV10": {"on_each_member's_sign": {"agree": 4, "disagree": 0}, "on_each_pair's_order": {"agree": 0, "disagree": 0, "too_close_to_tell": 6}, "mean_difference": -0.625, "mean_absolute_difference_as_percent_of_the_mean_size": 0.9, "mean_absolute_difference_in_changes_between_members_as_percent_of_their_mean_size": null}}}]}